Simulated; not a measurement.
{"property": "capture of carriers at a defect's level", "host": "wurtzite GaN", "formula": "GaN", "space_group": "P6_3mc", "defect": "Li on a site of Ga next to Li on a site of Ga", "symbol": "Li_Ga–Li_Ga", "level": "(-1/-2)", "method": "Every value is calculated by DFT, and not measured, in our plane-wave PAW DFT code. Each is under its method's name: the screened hybrid HSE06; DD-r²SCAN, which is r²SCAN with a share of 1/ε∞ = 0.184 of unscreened exact exchange; the middle-range hybrid HISS; or plain r²SCAN, whose gap is too narrow. The cell has 156 sites, on r²SCAN's lattice, with one mean-value k-point and smooth cutoffs centred on 480 eV (HSE06 and HISS) and 510 eV (DD-r²SCAN and r²SCAN). Each charge's start came from a search of many sites, shapes and spins in r²SCAN and HSE06, on an earlier build. HSE06 relaxed those starts. To find two states that a downhill path joins, one charge's structure is then given the other charge and relaxed. Each method relaxed both states at those spins, and followed each along the line through the minima, with closed shells kept unpolarised. Lower electronic states were searched for at both minima's structures, and not at the other points. The points take a looser SCF tolerance than the default, which moved a test's energy by under 0.2 meV. Where the carrier leaves its orbital on the defect, the difference of the two curves is extended as a straight line. Levels have Kumagai and Oba's correction (Phys. Rev. B 89, 195205), and count from that method's own band edges. The ions beyond the cell are added, as a second vibration that a point charge displaces, to the relaxation energies, Huang–Rhys factors, light, barriers and cross-sections. Cross-sections follow Alkauskas, Yan and Van de Walle (Phys. Rev. B 90, 075202), on each method's anharmonic curves. All take HSE06's electron–phonon coupling with the bands within 26 meV of the edge, uncorrected for the cell's charge, and a point charge's Sommerfeld factor at HSE06's harmonic mean mass. That analysis is by our own code. There is no spin–orbit coupling, dispersion term, vibrational entropy or narrowing of the gap by vibrations.", "lab_check": {"result": "This kind missed most of the marks that were set before it was compared with measurements. Only its levels passed. The figures are HSE06's, mostly for Si, Ge and GaN, and no gate oxide or silicon nitride was checked.", "levels": "Passed in HSE06 and DD-r²SCAN, and missed in the other two. 55 of 57 were found, and missed by 0.13 eV on average (10% of the gap), and by up to 0.67. DD-r²SCAN's missed by 0.13, HISS's by 0.18 and r²SCAN's by 0.28. Differences within a host missed by 0.14 eV, which is 90% of their mean size, though those over 0.2 eV had the right sign in 93% of pairs. The only three in oxides (Ga₂O₃ and ZnO) were all about 0.4 eV too shallow (34 to 71% of their depth). HSE06's gaps of GaN and AlN are 8% too narrow, and the other hybrids' 5 to 16% too wide. Oxides' gaps may be further off.", "relaxation_energies": "Missed. 20 were too large by 0.17 eV on average (53% of the measured mean), as an offset and not a factor, and the other hybrids' were larger still. In GaN about 0.07 eV of that comes from how the measured ones are defined. Changes within a host were good to 28%, and those over 0.1 eV had the right sign in 96% of pairs. Ten phonon energies were 37% too low, largely as they leave out the ions beyond the cell.", "light": "Missed. All 16 energies were too low, by 0.45 eV on average (17%; DD-r²SCAN's missed by 12% and HISS's by 11%) and by up to 1.3 in ZnO, though changes over 0.2 eV within a host all had the right sign. Ten widths in GaN were within 11% on average, but their order was unreliable.", "cross_sections": "Missed badly. 30 of 44 got a value. The 16 that release under three times their relaxation energy were off by a median factor of 10, and by up to 10⁵. The other 14 were off by a median factor of about 6,000, and by up to 10¹⁰ or more, nearly all too low, as were all 7 at attractive centres.", "barriers": "Missed. The cross-sections' own had a value for only 11, which missed by 0.02 eV on average, or as much as their size. Of the 16 classical barriers on the curves, 8 were under 0.1 eV, and the rest were 0.12 to 2.3 eV. So a high barrier or a small cross-section here doesn't show that the real capture is slow."}, "known_error": "A random sample, of 69 levels of 25 defects, was repeated in HSE06 in a cell about twice as large, at one k-point. In gaps over 2 eV the levels moved by 0.3% of the gap on average, the relaxation energies by 1.5% of their mean and the barriers by 5% of theirs. In narrower gaps those were 1.3%, 7% and 27%, the last mostly in a few cases. Cross-sections typically moved under twofold, but at worst by over 10⁵ (in Ge). By the later, fuller set of those repeats, about one in nine distances between the minima, and one in seven Huang–Rhys factors, moved by 10% or more. Searching 26 crossings in all coordinates changed their barriers by about 20% of their mean, and lowered 5 by over 0.1 eV. In a small cell, VASP's HSE06 repeated 172 sums of the two relaxation energies to 0.3% of their mean in the wider gaps, and to 0.5% in the narrower. In one more it ended in another electronic state, and was 55% higher. A barrier that rests on an extended curve is rough. Searching 61 defects again, with three times the random moves, found a lower state at 7 of their 183 stable charges (4%).", "definitions": "Q is the mass-weighted distance along the straight line from the higher charge's minimum (x = 0) to the lower's (x = 1). A charge's relaxation energy is its energy at the other's structure above its own minimum. Its phonon energy is from the cell's curvature along Q about that minimum, and its Huang–Rhys factor counts the phonons in its relaxation. A barrier on the curves is the least classical energy at which the two states meet, with the carrier at its band's edge. Tunnelling or a crossing off the line can make a real activation energy far lower, and a repulsive centre's field adds to it. Marcus's is (released − λ)²/4λ, for the mean relaxation energy λ, where the two are within twofold. A capture is inverted if it releases more than the final charge's relaxation energy. Light's energies are vertical ones, between the level and that band's edge. They're given where they lie in the gap and both charges keep the carrier on the defect, and don't show that it glows. A width is at half height, for a Gaussian. It takes one vibration along the line for all those in the cell, and so is narrower than they would give wherever soft and stiff ones both take part. A cross-section is for direct capture by many phonons alone, into one final structure, and is the coefficient over √(3kT/m), with the density-of-states mass. It leaves out capture through excited or hydrogen-like states, other vibrations, Auger capture and light, so a real one can be far larger. The carrier is taken to be in its band, though many oxides trap holes by themselves. A host's atom between the sites, with an empty site beside it, has sometimes just swung aside by about 1 Å, with its bonds whole. A small v is a vacancy.", "notes_with_values_in_HSE06_unless_they_name_another_method": ["Some of these results are doubtful; see the notes after them."], "band_gap_eV": {"HSE06": 3.21, "DD-r²SCAN": 3.69, "HISS": 4.06, "r²SCAN": 2.36}, "level_above_valence_band_eV": {"HSE06": 3.05, "DD-r²SCAN": 3.24, "HISS": 3.54, "r²SCAN": 2.42}, "distance_between_the_minima_u½Å": {"HSE06": 3.23, "DD-r²SCAN": 3.22, "HISS": 3.18, "r²SCAN": 3.22}, "longest_move_of_an_atom_Å": {"HSE06": 0.32, "DD-r²SCAN": 0.32, "HISS": 0.32, "r²SCAN": 0.32}, "part_of_each_relaxation_energy_from_ions_beyond_the_cell_eV": 0.14, "states": [{"charge": -1, "net_spin_μB": 1, "structure_in_HSE06": "One N lies between the sites, with 1 N at 1.37 Å, 1 Li at 1.98 Å and 2 Ga at 2.00 to 2.01 Å. One Li lies on a 4-fold site of Ga, with 3 N at 1.94 to 1.95 Å. One Li lies 0.35 Å from a 4-fold site of Ga, with 4 N at 1.89 to 2.04 Å. A 4-fold site of N is empty, 1.03 Å from the N, 2.20 Å from the Li and 2.10 Å from the Li. Of the host's other atoms, these have drawn apart: Ga–N from 1.95 to 3.27 Å.", "relaxation_energy_eV": {"HSE06": 0.99, "DD-r²SCAN": 1.02, "HISS": 1.08, "r²SCAN": 0.92}, "phonon_energy_meV": {"HSE06": 26, "DD-r²SCAN": 26, "HISS": 27, "r²SCAN": 25}, "Huang_Rhys_factor": {"HSE06": 34.0, "DD-r²SCAN": 35.0, "HISS": 36.0, "r²SCAN": 33.0}}, {"charge": -2, "net_spin_μB": 2, "structure_in_HSE06": "One N lies between the sites, with 1 N at 1.36 Å, 1 Li at 1.97 Å and 2 Ga at 2.01 Å. One Li lies on a 4-fold site of Ga, with 3 N at 1.95 to 1.96 Å. One Li lies 0.34 Å from a 4-fold site of Ga, with 4 N at 1.90 to 2.04 Å. A 4-fold site of N is empty, 1.15 Å from the N, 5.11 Å from the Li and 2.21 Å from the Li.", "relaxation_is_a_rough_one_from_an_extended_curve_in": "HSE06, DD-r²SCAN and r²SCAN", "relaxation_energy_eV": {"HSE06": 1.04, "DD-r²SCAN": 1.09, "HISS": 1.15, "r²SCAN": 0.96}, "phonon_energy_meV": {"HSE06": 28, "DD-r²SCAN": 29, "HISS": 30, "r²SCAN": 27}, "Huang_Rhys_factor": {"HSE06": 33.0, "DD-r²SCAN": 34.0, "HISS": 35.0, "r²SCAN": 31.0}}], "electron_capture": {"reaction": "Li_Ga–Li_Ga(-1) + e⁻ → Li_Ga–Li_Ga(-2)", "centre": "repulsive", "energy_released_eV": {"HSE06": 0.16, "DD-r²SCAN": 0.45, "HISS": 0.52, "r²SCAN": -0.06}, "barrier_on_the_curves_eV": {"DD-r²SCAN": 0.09, "HISS": 0.09}, "Marcus's_barrier_eV": {"HSE06": 0.18, "DD-r²SCAN": 0.09, "HISS": 0.08, "r²SCAN": 0.26}, "absorbed_light_that_frees_the_carrier_eV": {"HSE06": 1.15, "DD-r²SCAN": 1.47, "HISS": 1.6, "r²SCAN": 0.86}, "direct_multiphonon_cross_section_at_300_K_cm²": {"HSE06": 2e-18, "DD-r²SCAN": 1e-16, "HISS": 1.2e-16, "r²SCAN": 4.8e-20}, "its_range_among_the_hybrids_in_decades": 1.8, "in_HSE06": {"coupling_eV_per_u½Å": 0.12, "coupling_taken_at": "Li_Ga–Li_Ga(-2)", "Sommerfeld_factor_at_300_K": 0.034, "coefficient_at_300_K_cm³_per_s": 5.3e-11, "cross_section_cm²": {"150 K": 7.9e-21, "450 K": 1.9e-17}, "its_activation_energy_near_300_K_eV": 0.17}}, "hole_capture": {"reaction": "Li_Ga–Li_Ga(-2) + h⁺ → Li_Ga–Li_Ga(-1)", "centre": "attractive", "energy_released_eV": {"HSE06": 3.05, "DD-r²SCAN": 3.24, "HISS": 3.54, "r²SCAN": 2.42}, "barrier_rests_on_an_extended_curve_in": "HSE06, DD-r²SCAN, HISS and r²SCAN", "Marcus's_barrier_eV": {"HSE06": 1.02, "DD-r²SCAN": 1.13, "HISS": 1.32, "r²SCAN": 0.59}, "emitted_light_eV": {"HSE06": 2.06, "DD-r²SCAN": 2.22, "HISS": 2.46, "r²SCAN": 1.5}, "its_width_at_0_K_eV": {"HSE06": 0.43, "DD-r²SCAN": 0.44, "HISS": 0.45, "r²SCAN": 0.41}, "doubts_on_the_cross_section": "In HSE06 the capture releases over three times its relaxation energy, where one vibration gives far too little, and other routes usually take over. An attractive centre often captures much faster through its hydrogen-like states.", "direct_multiphonon_cross_section_at_300_K_cm²": {"HSE06": "under 1e-24", "DD-r²SCAN": "under 1e-24", "HISS": "under 1e-24", "r²SCAN": 8.8e-22}, "in_HSE06": {"coupling_eV_per_u½Å": 0.025, "coupling_taken_at": "Li_Ga–Li_Ga(-2)", "Sommerfeld_factor_at_300_K": 23.0}}, "agreement_between_methods": {"the_level_lies": {"in the gap's upper half": "HSE06, DD-r²SCAN and HISS", "outside the gap": "r²SCAN"}, "the_lower_barrier_on_the_curves_is": {"the electron's": "HSE06, DD-r²SCAN, HISS and r²SCAN"}, "the_electron's_capture_is": {"not inverted": "HSE06, DD-r²SCAN, HISS and r²SCAN"}, "the_hole's_capture_is": {"inverted": "HSE06, DD-r²SCAN, HISS and r²SCAN"}, "range_of_λ_among_the_hybrids_as_percent_of_its_mean": 9}, "atoms_in_HSE06": {"orbital_that_takes_the_carrier": "By Löwdin's projections at x = 0.5 and one k-point, which can make like atoms differ, it has 40% on Ga4 (mostly p), 6% on N10 (mostly p), 6% on N2 (mostly s), 5% on Ga3 (mostly p) and 5% on N9 (mostly p), and 12% on the half of the atoms that is furthest from the defect.", "bonds_and_near_distances_that_change_most_Å_from_-1_to_-2": ["N2–Ga4 3.27 → 3.10", "Ga4–N8 1.867 → 1.960", "Ga4–N9 1.870 → 1.959", "Ga4–N10 1.877 → 1.955", "N2–Li2 2.044 → 1.971", "Ga5–N10 2.000 → 1.935", "N1–Li2 1.982 → 2.037"], "columns": "atom | place at x = 0, in Å from the defect's middle | move to x = 1, in Å | moments at x = 0 and 1, in μB | Bader charges likewise", "nearest_atoms": ["Li1 | -1.95 0.58 0.41 | 0.03 -0.02 -0.01 | 0.00 0.01 | 0.87 0.87", "Li2 | 1.35 0.72 0.50 | 0.01 0.00 0.00 | 0.03 0.04 | 0.86 0.86", "N1 | 0.76 -0.83 -0.58 | -0.16 0.00 0.00 | 0.40 0.39 | -0.91 -0.94", "N2 | 2.13 -0.83 -0.58 | -0.17 0.01 0.01 | 0.37 0.46 | -0.93 -0.90", "N3 | 1.44 2.40 -0.37 | 0.01 0.00 0.00 | 0.00 0.01 | -1.76 -1.76", "N4 | 1.43 0.46 2.38 | 0.01 0.00 0.01 | 0.01 0.01 | -1.76 -1.76", "N5 | -1.73 2.37 -0.34 | 0.01 0.00 0.00 | 0.00 0.00 | -1.75 -1.75", "N6 | -1.74 0.43 2.34 | 0.01 0.00 0.00 | 0.00 0.00 | -1.75 -1.75", "N7 | -3.39 -0.51 -0.34 | 0.01 0.00 0.00 | 0.00 0.00 | -1.75 -1.75", "Ga1 | -0.06 -2.41 0.33 | -0.03 -0.01 0.00 | 0.02 0.02 | 1.67 1.67", "Ga2 | -0.07 -0.46 -2.37 | -0.03 0.00 -0.02 | 0.02 0.02 | 1.67 1.67", "Ga3 | 2.91 -2.43 0.33 | 0.01 0.09 0.00 | 0.02 0.09 | 1.66 1.61", "Ga4 | 4.88 0.63 0.44 | -0.23 -0.19 -0.12 | 0.01 0.38 | 1.59 1.18", "N8 | 4.61 2.31 -0.33 | 0.02 -0.02 0.01 | 0.00 0.05 | -1.67 -1.68", "N9 | 4.61 0.44 2.28 | 0.01 0.00 0.00 | 0.00 0.06 | -1.67 -1.68", "N10 | 6.19 -0.47 -0.33 | 0.07 0.00 0.00 | 0.00 0.07 | -1.68 -1.69", "Ga5 | 7.84 0.45 0.32 | -0.01 0.00 0.00 | 0.00 0.01 | 1.67 1.68"]}, "curves_in_HSE06": {"columns": "x | Q in u½Å | the cell's energy in eV above its own minimum, of Li_Ga–Li_Ga(-1) | of Li_Ga–Li_Ga(-2). Brackets mark a point that the curve leaves out, as one charge's electrons are changing their state there or before it, and a dash one that wasn't obtained.", "points": ["-1.84 | -5.95 | 2.596 | –", "-1.34 | -4.32 | 1.392 | –", "-0.86 | -2.78 | 0.591 | –", "-0.41 | -1.32 | 0.136 | (1.313)", "0.00 | 0.00 | 0.000 | (0.869)", "0.25 | 0.81 | 0.052 | 0.519", "0.50 | 1.61 | 0.211 | 0.239", "0.75 | 2.42 | 0.476 | 0.061", "1.00 | 3.23 | 0.846 | 0.000", "1.38 | 4.45 | 1.597 | 0.145", "1.77 | 5.72 | 2.565 | 0.598", "2.19 | 7.06 | (3.654) | 1.387", "2.64 | 8.53 | – | 2.572"]}, "host_crystal": {"primitive_cell_Å": ["3.1839 0.0000 0.0000", "-1.5920 2.7574 0.0000", "0.0000 0.0000 5.1846"], "supercell_matrix": [[3, -1, 1], [-2, -3, 2], [1, -2, -2]], "nearest_image_Å": 12.6, "means_over_directions_in_r²SCAN": {"optical_permittivity": 5.43, "static_permittivity": 9.95, "mean_longitudinal_optical_phonon_meV": 91}, "masses_of_one_band_and_valley_in_HSE06": {"electron": {"density_of_states": 0.2, "harmonic_mean": 0.2}, "hole": {"density_of_states": 1.4, "harmonic_mean": 0.51}}}, "notes_on_the_results": {"notes_with_values_in_HSE06_unless_they_name_another_method": ["This Li_Ga–Li_Ga(-2) lies 1.31 eV above the lowest that was found at that charge, and so is metastable. The level between the two charges' lowest states is at 1.75 eV from the valence band's edge.", "Li_Ga–Li_Ga(-2) is never the lowest charge (a negative U), by at least 0.17 eV: -1 and -3 are equal at 1.58 eV from the valence band's edge.", "In the search for starts this pair at -2 lay above its separated parts at every Fermi level, so there it isn't bound, and would last only while they can't move.", "In r²SCAN the level lies outside the gap, so one of the two charges would give up its carrier to a band."]}, "run_times": ["HSE06 relaxation and search for lower electronic states in our DFT code, 4 runs (156 atoms): 29 to 51 s each on one H100.", "HSE06 in our DFT code: both charges' relaxations, the points of both curves, and the searches for lower electronic states (156 atoms): 174 s on one H100.", "HSE06 relaxation of the perfect supercell, and band edges in the primitive cell, in our DFT code (156 atoms): 19 s on one H200.", "HSE06 electron–phonon couplings with the band edges in our DFT code (156 atoms): 155 s on one H100.", "DD-r²SCAN in our DFT code: both charges' relaxations, the points of both curves, and the searches for lower electronic states (156 atoms): 263 s on one H100.", "DD-r²SCAN relaxation of the perfect supercell, and band edges in the primitive cell, in our DFT code (156 atoms): 17 s on one H200.", "HISS in our DFT code: both charges' relaxations, the points of both curves, and the searches for lower electronic states (156 atoms): 314 s on one H100.", "HISS relaxation of the perfect supercell, and band edges in the primitive cell, in our DFT code (156 atoms): 28 s on one H200.", "r²SCAN in our DFT code: both charges' relaxations, the points of both curves, and the searches for lower electronic states (156 atoms): 930 s on 32 vCPUs (Intel Xeon 6975P-C).", "r²SCAN relaxation of the perfect supercell, and band edges in the primitive cell, in our DFT code (156 atoms): 12 s on one H200."]}